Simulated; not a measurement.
{"formula": "Ti3Rh5Pd", "space_group": "P6_3/mcm", "property": "orbital make-up of the electronic states", "method": {"name": "r²SCAN, with Löwdin's projections of the states", "program": "our DFT code", "known_error": "In our tests on 61 crystals, our DFT code and VASP agreed within 0.05 eV on a centre and 1 point on a share nine times in ten, but another choice of orbitals often changes a share by 10 to 60% of itself, and typically moves a centre by 0.1 eV, or by 0.3 for an early metal's d and 0.7 for a metal's p."}, "notes": ["Our DFT code projects the states on free atoms' orbitals, made orthogonal by Löwdin's method, and our own script averages over energy, so counts and shares are approximate.", "A shell's centre is the mean energy of the middle 80% of its filled states, over all its element's atoms, and its marks are the means around their 10% and 90% points. Its count includes its share of the bonds, so a formally empty shell has one too.", "Energies are from the Fermi level, and states are counted down to −12 eV, or −17 for Ti 3d. A shell may have gaps between its marks, so its centre is a mean and needn't be a level. Weight in a distant band can pull a mark far out, and the centre too.", "Densities of states are of both spins, and are converged to about 5%, except beside narrow peaks and in dips. Those at the Fermi level are averaged over about 0.1 eV, so beside a steep edge they take in its tail.", "The rest of the states lies in shells that aren't named, such as most elements' outer s, or in no orbital, as between the atoms. Most metals' empty p shells aren't projected on, so their neighbours' counts and shares take in part of that weight."], "values": {"filled_shells": {"Ti 3d": {"electrons_per_atom": 2.7, "centre_eV": -2.76, "lower_mark_eV": -5.0, "upper_mark_eV": -0.7}, "Rh 4d": {"electrons_per_atom": 8.3, "centre_eV": -3.03, "lower_mark_eV": -4.9, "upper_mark_eV": -1.2}, "Pd 4d": {"electrons_per_atom": 9.3, "centre_eV": -3.5, "lower_mark_eV": -5.2, "upper_mark_eV": -1.5}}, "states_at_the_fermi_level_per_eV_per_atom": 0.65, "mean_states_per_eV_per_atom_in_ranges_from_the_fermi_level": {"−1.5 to 0 eV": 0.76, "−0.3 to 0 eV": 0.5, "0 to 0.3 eV": 0.77, "0 to 1.5 eV": 0.9}, "shares_at_the_fermi_level_percent": {"Rh 4d": 45, "Ti 3d": 32, "Pd 4d": 4, "the rest": 19}, "states_at_the_fermi_level_per_eV_per_atom_of_its_element": {"Ti 3d": 0.62, "Rh 4d": 0.53, "Pd 4d": 0.22}}, "structure": {"cell": {"a": 7.461, "c": 5.376}, "sites": [["Ti", "6g", 0.344, 0, 0.25], ["Rh", "4d", "1/3", "2/3", 0], ["Rh", "6g", 0.6705, 0, 0.25], ["Pd", "2b", 0, 0, 0]], "relaxed_in": "r²SCAN", "starting_structure": "a calculated one from the Alexandria database"}, "ground_state": {"method": "r²SCAN", "program": "our DFT code", "energy_above_hull_meV_per_atom": 59, "magnetic_order": "none"}, "notes_on_the_results": {"notes": ["Within 1.5 eV of the Fermi level the density of states, per eV and atom and averaged over about 0.1 eV, is highest (1.46) at the lower end of that range. Within 1.5 eV of the Fermi level it is lowest (0.42) at −0.25 eV."]}, "run_times": {"this_property": ["Our DFT code, r²SCAN single point with density of states (18 atoms, 252 k-points, 1,200-point k-mesh for the density of states): 53 s on 16 vCPUs (Intel Xeon)."]}}